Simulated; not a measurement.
{"formula": "SiH", "space_group": "P-3m1", "property": "large polarons", "method": {"name": "r²SCAN+rVV10, by Fröhlich's model and Feynman's solution of it, from the band masses, the Born charges and the vibrations at Γ, with the response to a field in r²SCAN", "program": "dft", "known_error": "In our tests on six simple semiconductors and halides, the electrons' coupling lay within 20% of the value that follows from measurements in five (listed by Devreese, arXiv:cond-mat/0004497) and was half of it in CuCl (whose measured phonon we took from memory), and holes, edges of d or f bands and compounds of Pb, Bi or Po weren't tested."}, "notes": ["Masses are in electron masses, at the polar phonons' energy from each band edge, and α is the Fröhlich coupling. The model leaves out short-range forces, which can trap a carrier whatever its α.", "Here k is in the reciprocal vectors of the cell that is given.", "The remaining notes are on the crystal's structure and ground state.", "The gap in r²SCAN+rVV10 is typically 20 to 30% too narrow, by our tests."], "values": {"electron_frohlich_coupling": 0.126, "electron_polaron_binding_meV": 9.3, "electron_polaron_mass_m_e": 0.32, "hole_frohlich_coupling": 0.135, "hole_polaron_binding_meV": 10, "hole_polaron_mass_m_e": 0.52, "mean_longitudinal_polar_phonon_meV": 72}, "structure": {"cell": {"a": 3.869, "c": 4.992}, "sites": [["Si", "2d", "1/3", "2/3", 0.0717], ["H", "2d", "1/3", "2/3", 0.3706]], "relaxed_in": "r²SCAN+rVV10", "starting_structure": "a measured one from the Crystallography Open Database"}, "ground_state": {"method": "r²SCAN+rVV10", "program": "dft", "energy_above_hull_meV_per_atom": 49, "magnetic_order": "none"}, "notes_on_the_results": {"notes": ["ε∞ is 5.85 and ε₀ is 6.41, and 1/ε∞ − 1/ε₀, as a mean over directions, is 0.0138. The longitudinal polar modes that screen most lie at about 66 meV.", "Electrons, at a point near k = (0, 0.43, 0.15): the conductivity mass is 0.31, and α uses ⟨√m⟩² = 0.46. Summed over the polar modes, α is 0.13, and with a mean phonon of 73 meV the length √(ħ/2mω) is 10.6 Å. The polaron is bound by 9.3 meV, and its mass is 0.32. With the band's anisotropy, the coupling adds to the polaron's mass, to first order, as α = 0.20 would in a round band. By direction and band, the masses run from about 0.12 to 1.8 or more, so one mass stands for them only roughly. Another valley at Γ, 0.12 eV further from the gap, is left out.", "Holes, at A: the conductivity mass is 0.50, and α uses ⟨√m⟩² = 0.59, over 2 bands. Summed over the polar modes, α is 0.13, and with a mean phonon of 76 meV the length √(ħ/2mω) is 9.3 Å. The polaron is bound by 10.2 meV, and its mass is 0.52. With the band's anisotropy, the coupling adds to the polaron's mass, to first order, as α = 0.19 would in a round band. By direction and band, the masses run from about 0.12 to 14 or more, so one mass stands for them only roughly.", "Each band within 0.12 eV of an edge is calculated out to 0.4 Å⁻¹ from it, and interpolated smoothly between the calculated directions. The conductivity mass is from the carriers' mean squared speed in those bands, by Boltzmann's weights. Their kT is set to two fifths of the phonons' energy, so that a parabolic band's current would be carried at that energy.", "For the coupling and the range of masses, a band is taken as a parabola in each direction, which understates α and the polaron's mass where it flattens further out. Where it doesn't reach the phonons' energy, the parabola is fitted where it comes nearest to that, and is rough. In the coupling, a split-off band counts by its Boltzmann factor at 300 K, or is left out if it's over 0.04 eV away and flat in some direction. A polaron's mass is the conductivity mass times the factor that Feynman's whole solution gives for the ellipsoid that best fits its band.", "The remaining notes are on the crystal's structure and ground state.", "Its volume ends 6% smaller and its cell's c ends 8% shorter than in the measured structure from which it began. The calculation leaves out thermal and zero-point expansion."]}, "run_times": {"this_property": ["r²SCAN+rVV10 finite-difference Γ-point phonons with their ground state (4 atoms, 288 k-points): 7 s on 16 vCPUs (AMD EPYC).", "r²SCAN DFPT permittivity and Born charges with their ground state (4 atoms, 288 k-points, 972-point k-mesh for the density and further k-points of its own for the field's response): 18 s on 4 vCPUs (AMD EPYC).", "r²SCAN+rVV10 single point with band energies, 7 runs (4 atoms, 144 k-points): from 4 s (bands at 1 k-point) to 5 s (bands at 3 k-points) on 4 vCPUs (AMD EPYC), summing to 31 s.", "r²SCAN+rVV10 single point with band energies, 4 runs (4 atoms, 144 k-points): from 3 s (bands at 6 k-points) to 12 s (bands at 169 k-points) on 4 vCPUs (Intel Xeon), summing to 23 s.", "Together these used 6.7 vCPU-minutes."]}}